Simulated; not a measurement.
{"formula": "BiPO4", "space_group": "P2_1/m", "property": "band gap under pressure", "method": {"name": "r²SCAN, from cells of slightly less and more volume with the shape and atoms relaxed, at 0 K", "program": "dft", "known_error": "In our tests of r²SCAN on nine mostly stiff crystals without moments, the gap's dE/d ln V was on average 1.0 eV from the measured one and its dE/dP 7 meV per GPa, though a soft crystal's error per GPa can be many times that."}, "notes": ["The slopes leave out spin–orbit coupling, which can change them.", "The remaining notes are on the crystal's structure and ground state.", "With spin–orbit coupling a gap in r²SCAN is usually too narrow, so it needn't be nearer the real one than the gap without."], "caution": "Some of these results are doubtful; see the notes after them.", "values": {"gap_slope_with_pressure_meV_per_GPa": null, "gap_slope_with_log_volume_eV": null, "least_direct_gap_slope_with_log_volume_eV": 1.55, "hydrostatic_bulk_modulus_GPa": 55.4}, "measured": ["Measured on BiPO4 (P21/c): bulk modulus 117 GPa (high-pressure powder X-ray diffraction).", "Measured on BiPO4 (monazite-type monoclinic (phase II), P21/c): bulk modulus 101 GPa (300 K, high-pressure powder XRD)."], "structure": {"cell": {"a": 4.729, "b": 7.104, "c": 4.883, "beta": 96.69}, "sites": [["Bi", "2e", 0.1628, 0.25, 0.1396], ["P", "2e", 0.6934, 0.25, 0.6258], ["O", "2e", 0.3676, 0.25, 0.6048], ["O", "2e", 0.764, 0.25, 0.3238], ["O", "4f", 0.174, 0.5801, 0.2095]], "relaxed_in": "r²SCAN", "starting_structure": "a measured one from the Crystallography Open Database"}, "ground_state": {"method": "r²SCAN", "program": "dft", "energy_above_hull_meV_per_atom": 0, "band_gap_eV": 4.54, "band_gap_with_spin_orbit_eV": 3.89, "magnetic_order": "none"}, "notes_on_the_results": {"notes": ["With 2% less and more volume (steps of 0.02 in ln V), and the shape and atoms relaxed, the pressure changes by +1.23 and −0.98 GPa, which is a bulk modulus of 55.4 GPa. Each 1% of volume changes a by 0.45%, b by 0.16% and c by 0.43%, and the angles too.", "The r²SCAN gap changes by −34 meV when squeezed and by +3 meV when stretched. Those make no single slope. The squeezed side alone gives a dE/d ln V of 1.68 eV and the stretched side 0.13, and neither counts as a result.", "The least direct gap changes by −30 meV when squeezed and by +32 meV when stretched, so its dE/d ln V is 1.55 eV and its dE/dP is −27.9 meV per GPa.", "The remaining notes are on the crystal's structure and ground state.", "Without spin–orbit coupling, a wide gap in r²SCAN of an oxide of Bi is typically within about 10% of the measured edge of absorption."]}, "run_times": {"this_property": ["r²SCAN relaxation in a fixed cell, 9 runs (12 atoms, 240 k-points): from 8 s (2 steps) to 20 s (6 steps) on 16 vCPUs, summing to 2.1 min.", "r²SCAN single point with band energies, 3 runs (12 atoms, 60 k-points): from 12 s to 19 s (both of those: bands at 64 k-points) on 4 vCPUs (AMD EPYC), summing to 44 s.", "Together these used 37 vCPU-minutes."]}}